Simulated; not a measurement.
{"formula": "KLiOsBr6", "space_group": "P-31c", "property": "band gap", "method": {"name": "HSE06, without phonons or spin–orbit coupling", "program": "dft", "known_error": "In our one test on a magnet of a 4d or 5d metal HSE06's gap was about 2 eV wider than the measured one, and in 44 magnetic insulators of 3d metals it missed by 0.7 eV on average."}, "notes": ["The least direct gap is taken within one spin.", "HSE06's band edges were sought on its k-mesh, at points where the ground state's bands lie at or near their edges, and where its own levels pointed to a narrower gap. So a place that symmetry doesn't fix is usually taken from those bands, and is only rough.", "HSE06 with spin–orbit coupling isn't set up here for magnets.", "Spin–orbit coupling, which is left out, may change this gap.", "Coordinates of k are in the reciprocal axes of the conventional cell.", "The remaining notes are on the crystal's structure and ground state.", "The ground state's two gaps alone don't show whether spin–orbit coupling has inverted the bands.", "The magnetic orders were compared without spin–orbit coupling, which is strong on Os, and can change which is lowest.", "r²SCAN+rVV10 can choose the wrong magnetic order, or give one to a crystal that really has none."], "caution": "The crystal's structure or ground state is in some doubt; see the notes after the results.", "structure": {"cell": {"a": 6.733, "c": 13.891}, "sites": [["K", "2b", 0, 0, 0], ["Li", "2c", "1/3", "2/3", 0.25], ["Os", "2d", "2/3", "1/3", 0.25], ["Br", "12i", 0.0204, 0.3801, 0.6453]], "relaxed_in": "r²SCAN+rVV10", "starting_structure": "a calculated one from the Alexandria database"}, "values": {"band_gap_eV": 1.43, "gap_type": "indirect, but nearly direct", "valence_top_at": "near k = (0.27, 0.27, 0.16)", "conduction_bottom_at": "M", "least_direct_gap_eV": 1.44, "least_direct_gap_at": "near k = (0.29, 0.29, 0.15)", "band_gap_with_spin_orbit_eV": null}, "ground_state": {"method": "r²SCAN+rVV10", "program": "dft", "energy_above_hull_meV_per_atom": 55, "band_gap_eV": 0.35, "band_gap_with_spin_orbit_eV": 0.17, "magnetic_order": "ferromagnetic", "kind_of_order_is_decided_in_this_method": false}, "notes_on_the_results": {"notes": ["At their nearest, the two edges' k-points lie 0.28 Å⁻¹ apart.", "Both edges belong to the minority spin.", "The remaining notes are on the crystal's structure and ground state.", "The magnetic order is undecided, since the lowest states are too close to rank with confidence.", "By the formula's charges, its Os has four 5d electrons, and in an octahedron spin–orbit coupling usually leaves such an ion with no moment (J = 0). So the real crystal may well have no moments on Os, and no order of them. In our tests K₂OsBr₆ and Ba₂YIrO₆ kept their moments even with the coupling, though both are really non-magnetic (Warzanowski et al., doi:10.1103/PhysRevB.108.125120, 2023; and Hammerath et al., arXiv:1707.06027, 2017)."]}, "run_times": {"this_property": ["HSE06 single point with band energies (18 atoms, 18 k-points, bands at 5 k-points, spin-polarised): 80 s on 16 vCPUs (Intel Xeon)."]}}